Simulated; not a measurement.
{"formula": "Mg2TeS", "space_group": "I-42d", "property": "dielectric response", "method": {"name": "r²SCAN perturbation theory for the field, and r²SCAN+rVV10 finite displacements for the vibrations, at 0 K", "program": "dft", "known_error": "In our tests against measurements, in r²SCAN, electronic permittivities of main-group and closed-shell compounds were typically 4% too high (65 crystals), and static ones under 20 were 4% off (85, mostly measured at room temperature)."}, "notes": ["The indices and the reflectance, at normal incidence, hold well below the gap and above the vibrations, and the polarisability is by Clausius and Mossotti's relation. A single permittivity is a mean over directions, and the single index and the reflectance follow from the mean electronic permittivity. The principal indices are listed lowest first, and the birefringence is their spread.", "Tensors have x along a and y in the plane of a and b, and a Born tensor is that of the atom at its site's listed position, with a row for each direction of the field.", "The listed frequencies are harmonic, at Γ and transverse, with each degenerate set given once. Stability away from Γ wasn't calculated.", "The static permittivity is for a cell that keeps its shape, so it leaves out any part from a piezoelectric strain.", "The values leave out spin–orbit coupling.", "The remaining notes are on the crystal's structure and ground state.", "The gap in r²SCAN+rVV10 is typically 20 to 30% too narrow, by our tests.", "With spin–orbit coupling a gap in r²SCAN+rVV10 is usually too narrow, so it needn't be nearer the real one than the gap without."], "caution": "The crystal's structure or ground state is in some doubt; see the notes after the results.", "structure": {"cell": {"a": 6.052, "c": 11.97}, "sites": [["Mg", "8d", 0.2935, 0.25, 0.125], ["Te", "4a", 0, 0, 0], ["S", "4b", 0, 0, 0.5]], "relaxed_in": "r²SCAN+rVV10", "starting_structure": "a calculated one from the Alexandria database"}, "values": {"static_permittivity": 7.06, "electronic_permittivity": 4.52, "ionic_permittivity": 2.54, "refractive_index": 2.13, "principal_refractive_indices": [2.124, 2.124, 2.13], "birefringence": 0.006, "reflectance_below_the_gap": 0.13, "electronic_polarisability_Å3_per_formula_unit": 14.1, "static_permittivity_tensor": [[7.1, 0, 0], [0, 7.1, 0], [0, 0, 6.98]], "electronic_permittivity_tensor": [[4.51, 0, 0], [0, 4.51, 0], [0, 0, 4.54]], "born_charges_e": [{"site": "Mg", "mean": 1.94, "tensor": [[1.99, 0, 0], [0, 1.91, 0.05], [0, 0.08, 1.91]]}, {"site": "Te", "mean": -1.73, "tensor": [[-1.77, 0.06, 0], [-0.06, -1.77, 0], [0, 0, -1.65]]}, {"site": "S", "mean": -2.15, "tensor": [[-2.13, -0.06, 0], [0.06, -2.13, 0], [0, 0, -2.17]]}], "infrared_active_frequencies_cm-1": [70, 117, 123, 190, 235, 249, 295, 330, 336], "permittivity_that_each_adds": [0.0, 0.01, 0.0, 0.13, 0.35, 0.4, 0.7, 0.55, 0.4], "other_optical_frequencies_cm-1": [92, 217, 277, 278, 301, 327], "highest_polar_longitudinal_frequency_cm-1": 387}, "ground_state": {"method": "r²SCAN+rVV10", "program": "dft", "energy_above_hull_meV_per_atom": 55, "magnetic_order": "none"}, "notes_on_the_results": {"notes": ["Of the 2.54 that the ions add to the mean permittivity, 0.70 comes from the vibration at 295 cm⁻¹ (kinetic energy 49% S and 49% Mg), 0.55 from that at 330 cm⁻¹ (52% Mg and 48% S) and 0.40 from that at 249 cm⁻¹ (89% Mg and 10% Te). The lowest vibration that adds 0.1 or more is at 190 cm⁻¹ (43% S, 32% Mg and 26% Te), and adds 0.13. The polar vibrations' mean frequency, weighted by what each adds and taken over inverse squares, is 276 cm⁻¹.", "The lowest optical vibration's kinetic energy is 77% Te and 20% Mg, and the highest one's 53% Mg and 47% S.", "The remaining notes are on the crystal's structure and ground state.", "Learned potentials relaxed some other structures of this formula and put them higher, and DFT didn't calculate them, so one may still be lower."]}, "run_times": {"this_property": ["r²SCAN+rVV10 finite-difference Γ-point phonons with their ground state (8 atoms, 75 k-points): 27 s on 16 vCPUs (AMD EPYC).", "r²SCAN DFPT permittivity and Born charges with their ground state (8 atoms, 75 k-points, further k-points of its own for the field's response): 27 s on 4 vCPUs (Intel Xeon 6975P-C).", "Together these used 9.0 vCPU-minutes."]}}